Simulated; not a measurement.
{"conductor": "Mo (bcc)", "boundary": "Σ73 (11 5 0)[001] symmetric tilt boundary", "disorientation_deg": 41.1, "series": ["The resistance of grain boundaries in Mo (bcc): symmetric tilt about [001]", "The resistance of the Σ73 (11 5 0)[001] symmetric tilt boundary in cubic conductors"], "method": "Landauer transmission at zero bias between two semi-infinite perfect crystals, from plane-wave PAW DFT in our DFT code, in r²SCAN, PBEsol and LAK (the meta-GGA of Lebeda, Aschebrock and Kümmel), all on one structure. The junction's potential comes from a slab of 199 atoms, with about 15 Å or more of each crystal, k-points that span 38 Å or more, a Gaussian smearing of 0.1 eV and no search for lower electronic states. Each crystal's potential comes from a bulk run of its own. The plane waves fade out smoothly around 450 eV in r²SCAN, 300 eV in PBEsol and 570 eV in LAK. The conductance per area, G, is averaged over the electrons' energies at 300 K, with the atoms at rest, and is summed over 914 inequivalent k-points in r²SCAN, which the program refined. With G₁ and G₂ the perfect crystals' ballistic conductances, the specific resistance is 1/G − (1/G₁ + 1/G₂)/2, a formula that takes the arriving electrons' directions to be randomised. 1 fΩ m² is 10⁻¹⁵ Ω m². In r²SCAN, PBEsol and LAK we left out the program's second self-consistent run, at 300 K and on refined k-points.", "structure_found_by": "The clean boundary is flat, ordered and at 0 K. 2,288 trials on interatomic potentials, ranked by the learned potential PET-MAD, proposed its forms. r²SCAN relaxed the best in a periodic bicrystal, whose boundaries are about 16 Å apart, and this is the lowest that ended soundly, or the simplest that ties with it. It was then set between two perfect crystals at r²SCAN's lattice, which were held at the offset of that bicrystal's grains, and r²SCAN relaxed the 22 Å between them again, in a slab with about 7 Å or more of each.", "tests": "On 15 ordered grain boundaries in 11 conductors, 25 Å of each crystal in the slab changed the resistance by at most 0.5%. Relaxing a region about 10 Å thicker around each of those boundaries changed its resistance by at most 2%. As a second code, SIESTA with TBtrans repeated 200 of our smaller ordered boundaries in PBEsol, on the same structures and by the same formula. Of those, 95 had a guest, and 183 were drawn at random. It gave no result on 2 more. Our DFT code's whole resistance differed from SIESTA's by a median 1.3%, and by at most 20%.", "lab_check": "This method missed its lab check. As a share of what measured polycrystals show for each boundary crossed, which is itself uncertain by up to twofold, the median resistance of clean coincidence boundaries was about 90% in Al, 20% in Cu and 20% in Ni. Against less certain measurements it was about 50% in Au and 80% in Mo. Aluminium's coherent twin resisted 9 times as much as in its one measurement, in each of two programs. Earlier studies by this method missed too, as real boundaries in bulk metals resisted more than the calculated ones.", "results": {"r²SCAN": {"specific_resistance_fOhm_m2": 0.893, "conductance_per_fOhm_m2": 0.5828, "perfect_crystal's_ballistic_conductance_per_fOhm_m2": 1.21, "percent_of_channels_reflected": 52.0, "program's_estimate_of_the_k_sum's_error_in_the_conductance_percent": 0.9}, "PBEsol": {"specific_resistance_fOhm_m2": 0.861, "conductance_per_fOhm_m2": 0.6031, "perfect_crystal's_ballistic_conductance_per_fOhm_m2": 1.25, "percent_of_channels_reflected": 51.9, "program's_estimate_of_the_k_sum's_error_in_the_conductance_percent": 0.9}, "LAK": {"specific_resistance_fOhm_m2": 0.932, "conductance_per_fOhm_m2": 0.5602, "perfect_crystal's_ballistic_conductance_per_fOhm_m2": 1.17, "percent_of_channels_reflected": 52.2, "program's_estimate_of_the_k_sum's_error_in_the_conductance_percent": 0.9}}, "range_across_methods_as_percent_of_their_mean": 7.9, "resistivity_that_one_such_boundary_across_a_line_every_10_nm_would_add_uOhm_cm": {"r²SCAN": 8.93, "PBEsol": 8.61, "LAK": 9.32}, "copper_calculated_likewise": {"boundary": "Σ5 (210)[001] symmetric tilt boundary", "specific_resistance_fOhm_m2": {"r²SCAN": 0.142, "PBEsol": 0.14, "LAK": 0.146}, "this_boundary's_over_that": {"r²SCAN": 6.3, "PBEsol": 6.1, "LAK": 6.4}}, "the_boundary": {"about": "In r²SCAN, for the clean boundary in the periodic bicrystal. A bond joins atoms within 3.8 Å. An atom is disturbed if its neighbours lie, as a root mean square, over a tenth of the shortest bond from their places in either grain.", "lattice_constants_A": [3.151, 3.151, 3.151], "energy_J_m2": 2.308, "excess_volume_A3_per_A2": 0.28, "repeat's_area_A2": 60.0, "the_boundary's_plane_is": "no mirror or glide plane", "disturbed_atoms_per_nm2": 31.7, "net_bonds_missing_per_nm2": 11.7, "shortest_distances_A": {"bicrystal": {"Mo–Mo": 2.41}, "bulk": {"Mo–Mo": 2.73}}}, "its_electrons": {"method": "r²SCAN", "percent_reflected_at_0.15_eV_below_the_Fermi_level_at_it_and_0.15_eV_above": [50, 52, 53], "least_and_most_Bader_charge_e": {"between_the_crystals": {"Mo": [-0.15, 0.08]}, "in_the_lower_crystal": {"Mo": 0.0}}}, "structure": {"repeat_in_the_plane_A": [[3.1508, 0.0, 0.0], [1.5754, 19.0355, 0.0]], "lower_crystal": {"fills_the_heights_below_A": 4.715, "vectors_A": [[3.1508, 0.0, 0.0], [1.5754, 19.0355, 0.0], [0.0, 7.0405, 0.2608]], "atoms_A": [["Mo", 2.716, 14.483, 7.713]]}, "atoms_between_A": [["Mo", 2.716, 13.178, 4.842], ["Mo", 1.137, 1.186, 5.107], ["Mo", 1.141, 8.227, 5.365], ["Mo", 4.29, 15.269, 5.63], ["Mo", 2.714, 3.274, 5.889], ["Mo", 2.72, 10.309, 6.15], ["Mo", 2.707, 17.35, 6.413], ["Mo", 1.141, 5.36, 6.679], ["Mo", 1.142, 12.405, 6.929], ["Mo", 2.706, 0.405, 7.186], ["Mo", 2.725, 7.439, 7.449], ["Mo", 2.713, 14.487, 7.72], ["Mo", 1.137, 2.494, 7.975], ["Mo", 1.154, 9.528, 8.227], ["Mo", 4.281, 16.573, 8.499], ["Mo", 2.723, 4.583, 8.773], ["Mo", 2.726, 11.622, 9.014], ["Mo", 2.697, 18.65, 9.273], ["Mo", 1.154, 6.659, 9.547], ["Mo", 1.134, 13.721, 9.815], ["Mo", 2.696, 1.714, 10.049], ["Mo", 2.736, 8.734, 10.307], ["Mo", 2.684, 15.788, 10.602], ["Mo", 1.136, 3.804, 10.856], ["Mo", 1.159, 10.84, 11.069], ["Mo", 4.253, 17.849, 11.345], ["Mo", 2.755, 5.883, 11.676], ["Mo", 2.723, 12.941, 11.889], ["Mo", 1.098, 0.914, 12.099], ["Mo", 1.195, 7.917, 12.39], ["Mo", 4.271, 15.035, 12.724], ["Mo", 2.714, 3.045, 12.925], ["Mo", 2.777, 10.076, 13.084], ["Mo", 2.635, 17.02, 13.501], ["Mo", 1.136, 5.11, 13.79], ["Mo", 1.099, 12.171, 13.932], ["Mo", 2.602, 0.138, 14.074], ["Mo", 2.897, 7.11, 14.65], ["Mo", 2.762, 14.236, 14.811], ["Mo", 1.209, 2.254, 14.9], ["Mo", 1.34, 9.246, 14.992], ["Mo", 2.326, 18.434, 16.043], ["Mo", 2.367, 11.475, 16.059], ["Mo", 2.37, 4.365, 16.06], ["Mo", 3.809, 16.273, 16.373], ["Mo", 3.379, 9.229, 17.133], ["Mo", 0.352, 2.257, 17.231], ["Mo", 1.994, 14.197, 17.309], ["Mo", 1.819, 7.093, 17.468], ["Mo", 2.099, 0.122, 18.001], ["Mo", 3.63, 12.135, 18.207], ["Mo", 0.434, 5.094, 18.34], ["Mo", 2.088, 17.013, 18.661], ["Mo", 1.948, 10.048, 19.045], ["Mo", 2.005, 3.02, 19.204], ["Mo", 3.625, 14.998, 19.404], ["Mo", 3.529, 7.893, 19.739], ["Mo", 0.467, 0.885, 20.022], ["Mo", 2.016, 12.913, 20.249], ["Mo", 1.967, 5.862, 20.449], ["Mo", 3.616, 17.834, 20.774], ["Mo", 3.569, 10.814, 21.065], ["Mo", 0.436, 3.78, 21.275], ["Mo", 2.039, 15.767, 21.535], ["Mo", 1.988, 8.71, 21.82], ["Mo", 2.023, 1.692, 22.07], ["Mo", 3.598, 13.696, 22.316], ["Mo", 3.569, 6.633, 22.584], ["Mo", 2.025, 18.629, 22.861], ["Mo", 2.003, 11.598, 23.12], ["Mo", 2.0, 4.561, 23.352], ["Mo", 3.599, 16.548, 23.632], ["Mo", 3.573, 9.501, 23.907], ["Mo", 0.435, 2.472, 24.16], ["Mo", 2.014, 14.466, 24.416], ["Mo", 2.0, 7.418, 24.672], ["Mo", 2.016, 0.383, 24.934], ["Mo", 3.586, 12.381, 25.198], ["Mo", 3.584, 5.336, 25.458], ["Mo", 2.015, 17.329, 25.724], ["Mo", 2.007, 10.29, 25.983], ["Mo", 2.01, 3.253, 26.237], ["Mo", 3.588, 15.245, 26.505]], "upper_crystal": {"fills_the_heights_above_A": 26.634, "vectors_A": [[-3.1508, 0.0, 0.0], [-1.5754, -19.0355, 0.0], [0.0, -7.0405, 0.2608]], "atoms_A": [["Mo", 2.01, 4.553, 23.374]]}}, "run_times": ["r²SCAN relaxation between two leads, in our DFT code (137 atoms): 459 s on 32 vCPUs (AMD EPYC).", "r²SCAN transmission in our DFT code (199 atoms): 7,949 s on 32 vCPUs (AMD EPYC).", "PBEsol transmission in our DFT code (199 atoms): 9,744 s on 32 vCPUs (AMD EPYC).", "LAK transmission in our DFT code, in which at least one calculation stopped for want of memory (199 atoms): 2,316 s on 32 vCPUs (Intel Xeon).", "LAK transmission in our DFT code (199 atoms): 660 s on one H100."]}